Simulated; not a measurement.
{"formula": "Y6Ni2Ir", "space_group": "Immm", "property": "relaxed structure and formation energy", "method": {"name": "r²SCAN", "program": "dft", "known_error": "On alloys and other crystals with few anions or none in our tests, it missed measured formation enthalpies by 0.05 eV per atom and volumes by 1.5% on average. Its competing phases and elements may have used any of our builds. Put on one zero, their energies agreed within 0.13 meV per atom in nine of ten, but about one magnetic run in fifty ended in another state."}, "notes": ["A learned potential took the relaxation's first steps, and DFT finished it. No distortion of lower symmetry was looked for, except any that an order of spins or orbitals brings, so the crystal may be unstable against one.", "The values with spin–orbit coupling rest on a further run, with no atom moved. All the others leave it out.", "The hull is built from a list of measured and predicted phases of these elements, in the same method. Most of those were relaxed by a learned potential and then loosely by DFT, which in a few left the potential's cell as it was.", "In our tests the cohesive energies of 22 transition metals missed by 0.4 eV per atom on average, and a compound carries its elements' errors in proportion.", "The states at the Fermi level are averaged over about 0.1 eV.", "A label such as Y1 counts that element's sites, in the structure's order.", "The formation energy is relative to hcp Y (ferromagnetic in r²SCAN, unlike the real metal; the moments lower that metal by about 40 meV per Y atom), ferromagnetic fcc Ni and fcc Ir.", "Our list of phases has no other structure of this formula, so none was compared."], "structure": {"cell": {"a": 9.405, "b": 9.566, "c": 9.477}, "sites": [["Y", "8l", 0, 0.3179, 0.2587], ["Y", "8m", 0.19, 0, 0.1695], ["Y", "8n", 0.2613, 0.3267, 0], ["Ni", "4g", 0, 0.1638, 0], ["Ni", "4i", 0, 0, 0.3832], ["Ir", "2b", 0, 0.5, 0.5], ["Ir", "2d", 0.5, 0, 0.5]], "relaxed_in": "r²SCAN", "before_relaxation": {"source": "a calculated one from the Alexandria database", "space_group": "Immm", "cell": {"a": 9.444, "b": 9.54, "c": 9.554}, "sites": [["Y", "8l", 0, 0.3167, 0.2567], ["Y", "8m", 0.1926, 0, 0.1706], ["Y", "8n", 0.2622, 0.3256, 0], ["Ni", "4g", 0, 0.1594, 0], ["Ni", "4i", 0, 0, 0.3815], ["Ir", "2b", 0, 0.5, 0.5], ["Ir", "2d", 0.5, 0, 0.5]]}}, "values": {"formation_energy_eV_per_atom": -0.394, "energy_above_hull_meV_per_atom": 45, "cohesive_energy_eV_per_atom": 4.97, "band_gap_eV": 0.0, "states_at_fermi_level_per_eV_per_atom": 0.75, "unenhanced_sommerfeld_coefficient_mJ_per_K2_per_mol_of_atoms": 1.76, "density_g_per_cm3": 6.57, "volume_Å3_per_atom": 23.69, "magnetic_order": "none", "formation_energy_with_spin_orbit_eV_per_atom": -0.392, "band_gap_with_spin_orbit_eV": 0.0, "states_at_fermi_level_with_spin_orbit_per_eV_per_atom": 0.7, "dimensions_of_bonding": 3, "is_polar": false, "nearest_neighbours_Å": {"Ni–Ni": 2.21, "Y–Ni": 2.7, "Y–Ir": 2.88}, "neighbours": {"Y1": "2 Ni at 2.86 and 3.26 Å, 2 Ir at 2.88 and 3.01 Å and 9 Y at 3.46 to 3.63 Å", "Y2": "3 Ni (1 at 2.70 and 2 at 2.87 Å), 10 Y at 3.21 to 3.63 Å and 1 Ir at 3.33 Å", "Y3": "3 Ni (1 at 2.91 and 2 at 3.00 Å), 1 Ir at 2.96 Å and 9 Y at 3.32 to 3.58 Å", "Ni1": "8 Y (2 at 2.86, 4 at 2.87 and 2 at 2.91 Å), 1 Ni at 3.13 Å and 1 Ir at 3.22 Å", "Ni2": "1 Ni at 2.21 Å and 8 Y (2 at 2.70, 4 at 3.00 and 2 at 3.26 Å)", "Ir1": "8 Y (4 at 2.88 and 4 at 3.33 Å)", "Ir2": "8 Y (4 at 2.96 and 4 at 3.01 Å) and 2 Ni at 3.22 Å"}, "lowest_mixture_of_other_formulas": [{"formula": "Y5Ir2", "space_group": "C2/c", "share_of_atoms": 0.389, "formation_energy_eV_per_atom": -0.685, "structure_is_from": "the Materials Project"}, {"formula": "Y3Ni", "space_group": "Pnma", "share_of_atoms": 0.333, "formation_energy_eV_per_atom": -0.206, "structure_is_from": "the Materials Project"}, {"formula": "YNi", "space_group": "Pnma", "share_of_atoms": 0.278, "formation_energy_eV_per_atom": -0.374, "structure_is_from": "the Materials Project"}], "energy_above_that_mixture_meV_per_atom": 45}, "notes_on_the_results": {"notes": ["No lower state came from starting with parallel spins."]}, "run_times": {"relaxation_and_ground_state": ["The learned potential PET-OMat, first guess at the structure, which DFT may not use (18 atoms): 8 s on 4 vCPUs (Intel Xeon).", "r²SCAN single point, 2 runs (18 atoms): 20 s (72 k-points, light settings) and 52 s (3×3×3 k-mesh, spin-polarised) on 4 vCPUs (Intel Xeon).", "r²SCAN single point, 3 runs (18 atoms): from 17 s to 25 s (both of those: 72 k-points, spin-polarised, light settings) on 16 vCPUs (Intel Xeon), summing to 62 s.", "r²SCAN relaxation (18 atoms, 96 k-points, 5 steps): 53 s on 16 vCPUs (AMD EPYC).", "r²SCAN single point with band energies (18 atoms, 108 k-points, bands at 107 k-points): 28 s on 16 vCPUs (Intel Xeon).", "r²SCAN single point with density of states (18 atoms, 45 k-points, 360-point k-mesh for the density of states): 16 s on 16 vCPUs (Intel Xeon).", "r²SCAN+SOC single point with density of states (18 atoms, 45 k-points, 360-point k-mesh for the density of states): 74 s on 16 vCPUs (Intel Xeon).", "Together these used 67 vCPU-minutes."]}}